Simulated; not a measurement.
{"property": "adsorption energy", "adsorbate": "I", "adsorbate_name": "iodine atom", "adsorbate_formula": "I", "surface": "bare Cu(111)", "series": ["Adsorption of single atoms on bare Cu(111), changing the element", "Adsorption of I on the metals, nitrides and oxides that meet in selective deposition, changing the surface"], "definition": "The energy of the slab with one adsorbate, less those of the relaxed clean slab and the free adsorbate, so that a negative one means binding. It has no zero-point, thermal or spin–orbit term.", "method": "Plane-wave PAW DFT, with a dipole correction and Gaussian smearing of 0.2 eV, extrapolated to none. r²SCAN+rVV10 relaxed the slabs at a cutoff of 570 eV with a shifted 2×2 mesh, and their energies are single points with a shifted 4×4 mesh. rev-vdW-DF2, vdW-DF2 and RPBE each relaxed the lowest structure and its references again, with no search of its own (so a looser form may be lower in it) and with the slab scaled to its own lattice, at 510 eV (570 for vdW-DF2). The free adsorbate is in a box, at Γ with 0.01 eV of smearing. The DFT code's cutoffs are the middle of a smooth edge, and its single points have its search for lower electronic states. The slab's runs have no spin, and that with the adsorbate was tested for a magnetic state.", "slab": "The slab was cut from the bulk crystal, with 4 atomic layers. The lowest 2 are held at the bulk's places. Its cell has 64 Cu, and one adsorbate on one side, which is 1.14 per nm².", "search": "The learned potential PET-MAD with D3 and another learned potential proposed poses from 128 starts and 8 further moves. DFT took a few steps in 3 trials, and went on to relax 2. The search didn't look for reactions with the surface or for sites beneath it, which may lie lower. Starts were put in contact, so a barrier may lie between the gas and a structure here.", "known_errors": "Against 21 measured energies of atoms, CH₃, CO and NO on late transition metals, most at a higher coverage than ours, r²SCAN+rVV10 failed our check. It missed them by 0.55 eV on average (23% of their mean), always binding too strongly, and changes between like cases by 0.14 eV (38%). The other methods' errors in the energies were 20% in rev-vdW-DF2, 8% in vdW-DF2 and 8% in RPBE. For CO and NO alone r²SCAN+rVV10's error was 51%, and it put CO on another site on 4 of 5 metals where it is measured on top. Against the RPA on its own structures, on Cu, Ru, Mo and TiN, r²SCAN+rVV10 bound molecules more strongly by 0.42 eV on average (44%, in 38 cases), and atoms and radicals by 0.45 eV (12%, in 17). rev-vdW-DF2 did so by 21% and 13%. In 70 random cases, two searches that were at least as thorough as this one differed by over 0.05 eV in five (by up to 1.2 eV, or about 50%), and in a sixth only one of them found a minimum with the molecule whole. So a lower structure is missed in a few per cent or more. In 25 cases, 1.3 to 2 times the area moved the energy by 0.02 eV on average (1%), and 0.19 at most. On ten metallic faces two more held layers moved CO's and O's energies by 0.06 eV on average (2%), and by 0.13 at most.", "doubts": ["Some of these results are doubtful; see the notes after them."], "adsorption_energy_eV": {"r²SCAN+rVV10": -3.07, "rev-vdW-DF2": -2.85, "vdW-DF2": -2.29, "RPBE": -2.32}, "the_same_from_half_of_I2_eV": {"r²SCAN+rVV10": -2.02, "rev-vdW-DF2": -1.73, "vdW-DF2": -1.34, "RPBE": -1.32}, "in_r²SCAN+rVV10": {"geometry": {"about": "A bond here is a distance within 0.4 Å of the sum of two covalent radii, or 0.3 Å with H.", "binding": "It is bonded to 3 Cu of the surface, in a hollow with an atom of the next layer beneath it.", "bonds_to_the_surface": {"adsorbate I to surface Cu": {"ang": [2.65, 2.65, 2.65], "bond_index_ICOBI": [0.19, 0.19, 0.19]}}, "height_of_its_lowest_I_over_the_outermost_Cu_ang": 2.22, "largest_move_in_the_slab_but_for_H_ang": {"Cu": 0.05}, "shortest_distance_to_its_periodic_images_ang": 10.07}, "parts_of_the_energy_eV": {"straining_the_slab": 0.04, "joining_the_two_in_those_shapes": -3.11}, "rVV10's_term_within_the_whole_eV": -0.26, "bader_charges_e": {"net_on_the_adsorbate's_atoms": -0.3, "at_its_closest_bonds_before_and_after": {"surface Cu": [-0.03, 0.06]}}, "work_function_clean_and_covered_eV": [4.93, 4.78], "d_band_centre_of_the_clean_site_from_the_fermi_level_eV": {"Cu": -2.6}, "moments_muB": {"free_adsorbate": 1.0, "clean_slab": 0.0, "slab_with_the_adsorbate": 0.0, "of_which_on_the_adsorbate_by_hirshfeld": 0.0}, "vibrations": {"about": "Harmonic and unscaled. The slab is fixed but for atoms bonded to the adsorbate (unless 6.5 or more times as heavy as their partner), so some modes are partly the slab's. The zero-point change is with all of it fixed. The adsorbed list has only modes with over 12% of their kinetic energy on the adsorbate. Modes against the surface are rough, and those under 100 cm⁻¹ aren't listed.", "rougher_modes_mostly_of_the_slab's_atom_that_also_stretch_the_bond": [{"largest_share_of_one_Cu–I_bond's_stretching": 0.3, "share_of_kinetic_energy_on_the_adsorbate": 0.1}, {"largest_share_of_one_Cu–I_bond's_stretching": 0.25, "share_of_kinetic_energy_on_the_adsorbate": 0.01}, {"largest_share_of_one_Cu–I_bond's_stretching": 0.22, "share_of_kinetic_energy_on_the_adsorbate": 0.01}, {"largest_share_of_one_Cu–I_bond's_stretching": 0.18, "share_of_kinetic_energy_on_the_adsorbate": 0.0}, {"largest_share_of_one_Cu–I_bond's_stretching": 0.17, "share_of_kinetic_energy_on_the_adsorbate": 0.0}], "change_of_zero_point_energy_on_adsorption_eV": 0.01}, "other_relaxed_structures": [{"binding": "It is bonded to 3 Cu of the surface, in a hollow with no atom of the next layer beneath it.", "closest_bonds": ["adsorbate I to surface Cu, 2.65 Å", "adsorbate I to surface Cu, 2.65 Å"], "energy_from_the_same_zero_eV": -3.06}], "structure": {"about": "In Å, from the slab's nearest atom, with z along the outward normal.", "cell_ang": [[10.07, 0.0, 0.0], [-5.035, 8.721, 0.0], [0.0, 0.0, 23.0]], "adsorbate": ["I -1.29 0.74 2.19"], "nearest_atoms_of_the_slab": ["Cu 0.00 0.00 0.00", "Cu -1.29 2.24 0.00", "Cu -2.58 0.00 0.00", "Cu 1.25 2.21 -0.04", "Cu -1.29 -2.19 -0.04", "Cu -3.83 2.21 -0.04", "Cu -1.28 0.74 -2.05", "Cu 2.50 0.01 -0.04", "Cu 1.24 -2.17 -0.04", "Cu -0.03 4.40 -0.04"]}}, "as_the_other_functionals_relaxed_it": {"rev-vdW-DF2": {"lattice_longer_by_percent": 1.3, "bond_from_its_I_to_Cu_ang": 2.68}, "vdW-DF2": {"lattice_longer_by_percent": 5.4, "bond_from_its_I_to_Cu_ang": 2.82}, "RPBE": {"lattice_longer_by_percent": 3.2, "bond_from_its_I_to_Cu_ang": 2.73}}, "orbital_levels_from_the_vacuum_eV": {"about": "An empty level within 1.2 eV of the vacuum is left out.", "r²SCAN+rVV10": {"free_adsorbate": {"highest_filled": -6.98, "lowest_empty": -6.2}}}, "notes_on_the_results": {"doubts": ["In vdW-DF2, the DFT code gave the warning fractionally_occupied_shell for the free adsorbate."]}, "runs_below": "They are those on the slab with its adsorbate, and any that ran out of memory. The references' had like inputs, and are left out with their warnings. The first steps were stopped after six on purpose, which the DFT code can call a failure.", "run_times": ["relaxations with a learned potential, and not DFT (65 atoms): 5 s on one shared H100.", "search for poses with the learned potential PET-MAD-S 1.6.0 and D3 (65 atoms): 190 s on 16 vCPUs (Intel Xeon).", "r²SCAN+rVV10 first steps from several poses in the DFT code (65 atoms): 515 s on 8 vCPUs (Intel Xeon).", "r²SCAN+rVV10 forces at displaced structures, for vibrations, in the DFT code, 2 runs (65 atoms): 1,147 to 1,635 s each on 8 vCPUs (AMD EPYC, Intel Xeon).", "r²SCAN+rVV10 single point (65 atoms): 1,008 s on 16 vCPUs (AMD EPYC).", "r²SCAN+rVV10 single point (65 atoms): 287 s on 8 vCPUs (AMD EPYC).", "rev-vdW-DF2 relaxation (65 atoms): 83 s on 8 vCPUs (AMD EPYC).", "rev-vdW-DF2 single point (65 atoms): 110 s on 8 vCPUs (AMD EPYC).", "vdW-DF2 relaxation (65 atoms): 155 s on 8 vCPUs (AMD EPYC).", "vdW-DF2 single point (65 atoms): 84 s on 16 vCPUs (AMD EPYC).", "RPBE relaxation (65 atoms): 60 s on 8 vCPUs (AMD EPYC).", "RPBE single point (65 atoms): 74 s on 16 vCPUs (AMD EPYC)."]}